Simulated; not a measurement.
{"formula": "AgSb2F11", "space_group": "I4/mcm", "property": "refractive index and optical absorption", "method": {"name": "r²SCAN by independent particles, moved to HSE06's gap, without excitons, local fields, phonons or spin–orbit coupling", "program": "dft", "known_error": "In our tests on 54 crystals with direct gaps over 1.2 eV, it missed the refractive index measured below the gap by 3% on average, while Abbe numbers were about a quarter too high, and absorption near the edge was often only half the measured."}, "notes": ["If p, d or f levels of Sb form a band edge, spin–orbit coupling mixes them, which can brighten a weak or forbidden transition, though not one that parity forbids.", "The onsets share the error of HSE06's gap. In our tests on 80 compounds of Cu or Ag, HSE06 missed the measured gap by 0.35 eV on average, and was usually too narrow.", "The remaining notes are on the crystal's structure and ground state.", "r²SCAN puts Cu's and Ag's filled d levels too high, so such a compound's gap is typically 1 to 2 eV too narrow, and can close.", "With spin–orbit coupling a gap in r²SCAN is usually too narrow, so it needn't be nearer the real one than the gap without."], "caution": "Some of these results are doubtful; see the notes after them.", "values": {"refractive_index_at_long_wavelengths": 1.48, "electronic_permittivity": 2.18, "refractive_index_at_589_nm": 1.49, "birefringence_at_long_wavelengths": 0.003, "birefringence_at_589_nm": 0.002, "abbe_number": 41, "onset_of_direct_absorption_at_1_per_μm_eV": 4.1, "onset_above_band_gap_eV": 0.44, "onset_of_direct_absorption_at_10_per_μm_eV": 5.25, "direct_absorption_at_589_nm_per_μm": 0, "efficiency_of_an_ideal_solar_cell_0.5_μm_thick_by_direct_absorption_percent": 0.0}, "structure": {"cell": {"a": 9.122, "c": 10.527}, "sites": [["Ag", "4a", 0, 0, 0.25], ["Sb", "8h", 0.1594, 0.6594, 0], ["F", "4d", 0, 0.5, 0], ["F", "8h", 0.3032, 0.8032, 0], ["F", "32m", 0.0519, 0.2428, 0.3728]], "relaxed_in": "r²SCAN", "starting_structure": "a calculated one from the Alexandria database"}, "ground_state": {"method": "r²SCAN", "program": "dft", "energy_above_hull_meV_per_atom": 18, "magnetic_order": "none"}, "notes_on_the_results": {"notes": ["Every transition is moved up by 1.43 eV, which makes the least direct gap 3.79 eV, as in HSE06. The band gap in HSE06 is 3.65 eV, and without phonons nothing is absorbed between the two.", "The transition across r²SCAN's least direct gap, at Γ, is forbidden or nearly so: its Kane energy 2|p|²/m is under 0.01 eV. The first transition at that point whose mean Kane energy is 1 eV or more lies 2.63 eV higher.", "Direct absorption that is under 1 per μm, but can still matter in a thick piece, begins at the least direct gap of 3.79 eV.", "The polarisations' onsets lie close together: their spread, from where one reaches 1 per μm to where all do, is 0.06 eV.", "Up to 11 eV, the mean ε₂, smoothed by 0.1 eV, has peaks of 0.58 at 5.3 eV, 0.57 at 6.3 eV and 0.96 at 9.0 eV.", "Spin–orbit coupling, which is left out, narrows the least direct gap by 0.22 eV, and may move the onsets by as much."]}, "run_times": {"this_property": ["HSE06 single point with band energies (28 atoms, 3×3×3 k-mesh, bands at 4 k-points): 36 s on 16 vCPUs (AMD EPYC).", "r²SCAN single point with independent-particle optics (28 atoms, 45 k-points, 217 bands, k·p interpolation between the k-points): 88 s on 4 vCPUs (AMD EPYC).", "r²SCAN single point with independent-particle optics (28 atoms, 45 k-points, 1 k-point for the optics, 42 empty bands): 27 s on 4 vCPUs (AMD EPYC).", "Together these used 17 vCPU-minutes."]}}